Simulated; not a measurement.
{"formula": "Mg2Ag12Ga7", "space_group": "P-3", "property": "electric field gradients and quadrupole couplings", "method": {"name": "r²SCAN", "program": "dft", "known_error": "In our tests on 74 crystals, 83 quadrupole couplings of various elements lay typically 10% from the measured ones, and within 25% four times in five, though small ones can be far off."}, "notes": ["The gradients are for atoms at rest. Vzz is the tensor's principal value of largest size. A coupling is the size of eQVzz/h, for the isotope's tabulated quadrupole moment Q (Stone, IAEA, INDC(NDS)-0833, 2021). A site's number counts its element's sites in the structure's order."], "caution": "Some of these results are doubtful; see the notes after them.", "structure": {"cell": {"a": 11.856, "c": 2.958}, "sites": [["Mg", "2d", "1/3", "2/3", 0.2506], ["Ag", "6g", 0.0738, 0.2449, 0.2532], ["Ag", "6g", 0.089, 0.4679, 0.7488], ["Ga", "1a", 0, 0, 0], ["Ga", "6g", 0.1349, 0.711, 0.7524]], "relaxed_in": "r²SCAN", "starting_structure": "a calculated one from the Alexandria database"}, "values": {"sites": {"Mg": {"Vzz_1e21_V_per_m2": -0.33, "asymmetry": 0.0, "isotope": "25Mg", "quadrupole_coupling_size_MHz": 1.57, "highest_NQR_line_MHz": 0.47}, "Ag1": {"Vzz_1e21_V_per_m2": 0.97, "asymmetry": 0.68}, "Ag2": {"Vzz_1e21_V_per_m2": -1.68, "asymmetry": 0.85}, "Ga1": {"Vzz_1e21_V_per_m2": 7.3, "asymmetry": 0.0, "Vzz_axis": "along c (towards a neighbouring Ga)", "isotope": "69Ga", "quadrupole_coupling_size_MHz": 30.2, "highest_NQR_line_MHz": 15.1}, "Ga2": {"Vzz_1e21_V_per_m2": 5.6, "asymmetry": 0.39, "Vzz_axis": "along c (towards a neighbouring Ga)", "isotope": "69Ga", "quadrupole_coupling_size_MHz": 23.2, "highest_NQR_line_MHz": 11.9}}}, "ground_state": {"method": "r²SCAN", "program": "dft", "energy_above_hull_meV_per_atom": 13, "magnetic_order": "none"}, "notes_on_the_results": {"notes": ["By Löwdin's projections, Ga1's p orbital along the axis of Vzz holds 0.70 electrons, and the two across it 0.95 each on average; Ga2's p orbital along the axis of Vzz holds 0.74 electrons, and the two across it 1.01 each on average. These counts move charge from anions to cations, so they compare only between sites with like neighbours, and to about 0.03 electron. In our tests such counts followed large changes of a gradient, but not always those of about 10%.", "At Mg, Ag1 and Ag2, a coarser mesh of k-points may change the gradient by up to a quarter, or by 0.04 × 10²¹ V/m² where it is small.", "Where the asymmetry is near 1, Vzz's sign and axis say little."]}, "run_times": {"this_property": ["r²SCAN single point with electric field gradients, 2 runs (21 atoms): 41 s (324 k-points) and 68 s (576 k-points) on 16 vCPUs (Intel Xeon).", "r²SCAN single point (21 atoms, 324 k-points): 70 s on 16 vCPUs (Intel Xeon).", "Together these used 48 vCPU-minutes."]}}